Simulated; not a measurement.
{"formula": "GaTiSe3", "space_group": "Pnma", "property": "effective masses", "method": {"name": "r²SCAN+rVV10 without spin–orbit coupling or phonons, as the bare bands' conductivity masses, averaged over each edge's carriers at 300 K", "program": "The DFT code and BoltzTraP2 26.3.1", "known_error": "Our tests don't cover masses that fail their checks, or that are from a gap under 0.1 eV."}, "notes": ["Values are capped at 50 mₑ. A heavier mass is only rough, and the interpolation's noise can make it far too light.", "The remaining notes are on the crystal's structure and ground state.", "r²SCAN+rVV10 can choose the wrong magnetic order, or give one to a crystal that really has none."], "caution": "Some of these results are doubtful; see the notes after them.", "structure": {"cell": {"a": 10.404, "b": 3.723, "c": 12.531}, "sites": [["Ga", "4c", 0.2081, 0.25, 0.2106], ["Ti", "4c", 0.4213, 0.25, 0.9025], ["Se", "4c", 0.2551, 0.25, 0.3961], ["Se", "4c", 0.4055, 0.25, 0.1043], ["Se", "4c", 0.4303, 0.25, 0.6798]], "relaxed_in": "r²SCAN+rVV10", "starting_structure": "a calculated one from the Open Quantum Materials Database"}, "values": {"electron_mass_mₑ": null, "hole_mass_mₑ": null}, "ground_state": {"method": "r²SCAN+rVV10", "program": "dft", "energy_above_hull_meV_per_atom": 58, "magnetic_order": "antiferromagnetic"}, "notes_on_the_results": {"notes": ["Carrier masses, by BoltzTraP2 on the DFT code's bands in r²SCAN+rVV10 without spin–orbit coupling, whose gap is 0.08 eV. They are averaged over the carriers in all of a band edge's valleys at 300 K, with one relaxation time. Below, k is in the reciprocal axes of the conventional cell. The figures in these notes are only a guide, and aren't given as values.", "Electrons, whose edge lies at a point near k = (0.02, 0.07, 0.48): 0.53 mₑ along b, 4.57 along a and 120 along c, with a harmonic mean of 1.41. Their density-of-states mass, with all bands and valleys, is 3.38 mₑ. At the edge's own wavevector, the next band of its spin lies 0.31 eV higher. Among the states within 0.1 eV of the edge, that vertical distance falls to about 0.14 eV.", "Holes, whose edge lies at a point near k = (0.39, 0.06, 0.03): 0.86 mₑ along b, 5.69 along a and 7.70 along c, with a harmonic mean of 2.05. Their density-of-states mass, with all bands and valleys, is 5.75 mₑ. At the edge's own wavevector, the next band of its spin lies 0.05 eV lower. Among the states within 0.1 eV of the edge, that vertical distance falls to zero.", "With a gap under 0.1 eV the masses are unsure, since a slight error in the levels could close it, or change a light mass greatly.", "The remaining notes are on the crystal's structure and ground state.", "Calculated moments can open a gap as narrow as this crystal's in one that is really a metal, as r²SCAN's do in TaSe₂, though a real gap may also be wider."]}, "run_times": {"this_property": ["r²SCAN+rVV10 single point with band energies, 7 runs (20 atoms, 84 k-points, spin-polarised): from 23 s (bands at 2 k-points) to 2.5 min (bands at 320 k-points) on 16 vCPUs (AMD EPYC), summing to 8.6 min.", "BoltzTraP2, band interpolation and Boltzmann transport (20 atoms, 10 bands, 661 irreducible k-points): 15 s on 4 vCPUs (AMD EPYC).", "Together these used 2.3 vCPU-hours."]}}